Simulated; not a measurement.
{"formula": "MoPd5Zn4", "space_group": "P4/mmm", "property": "relaxed structure and formation energy", "method": {"name": "r²SCAN", "program": "dft", "known_error": "On alloys and other crystals with few anions or none in our tests, it missed measured formation enthalpies by 0.05 eV per atom and volumes by 1.5% on average. Its competing phases and elements may have used any of our builds. Put on one zero, their energies agreed within 0.13 meV per atom in nine of ten, but about one magnetic run in fifty ended in another state."}, "notes": ["A learned potential took the relaxation's first steps, and DFT finished it. No distortion of lower symmetry was looked for, except any that an order of spins or orbitals brings, so the crystal may be unstable against one.", "The hull is built from a list of measured and predicted phases of these elements, in the same method. Most of those were relaxed by a learned potential and then loosely by DFT, which in a few left the potential's cell as it was.", "In our tests the cohesive energies of 22 transition metals missed by 0.4 eV per atom on average, and a compound carries its elements' errors in proportion.", "The states at the Fermi level are averaged over about 0.1 eV.", "A label such as Pd1 counts that element's sites, in the structure's order.", "The formation energy is relative to bcc Mo, fcc Pd (ferromagnetic in r²SCAN, unlike the real metal; the moments lower that metal by about 10 meV per Pd atom) and hcp Zn.", "Our list of phases has no other structure of this formula, so none was compared."], "caution": "Some of these results are doubtful; see the notes after them.", "structure": {"cell": {"a": 2.821, "c": 17.729}, "sites": [["Mo", "1a", 0, 0, 0], ["Pd", "1d", 0.5, 0.5, 0.5], ["Pd", "2h", 0.5, 0.5, 0.1097], ["Pd", "2h", 0.5, 0.5, 0.305], ["Zn", "2g", 0, 0, 0.2076], ["Zn", "2g", 0, 0, 0.4025]], "relaxed_in": "r²SCAN", "before_relaxation": {"source": "a calculated one from the Alexandria database", "space_group": "P4/mmm", "cell": {"a": 2.856, "c": 17.883}, "sites": [["Mo", "1a", 0, 0, 0], ["Pd", "1d", 0.5, 0.5, 0.5], ["Pd", "2h", 0.5, 0.5, 0.1095], ["Pd", "2h", 0.5, 0.5, 0.3044], ["Zn", "2g", 0, 0, 0.2072], ["Zn", "2g", 0, 0, 0.4021]]}}, "values": {"formation_energy_eV_per_atom": -0.454, "energy_above_hull_meV_per_atom": 48, "cohesive_energy_eV_per_atom": 3.66, "band_gap_eV": 0.0, "states_at_fermi_level_per_eV_per_atom": 0.3, "unenhanced_sommerfeld_coefficient_mJ_per_K2_per_mol_of_atoms": 0.72, "density_g_per_cm3": 10.47, "volume_Å3_per_atom": 14.11, "magnetic_order": "antiferromagnetic", "kind_of_order_is_decided_in_this_method": true, "net_moment_μB_per_formula_unit": 0.0, "dimensions_of_bonding": 3, "is_polar": false, "nearest_neighbours_Å": {"Pd–Zn": 2.64, "Mo–Pd": 2.79}, "neighbours": {"Mo": "8 Pd at 2.79 Å and 4 Mo at 2.82 Å [cuboctahedron]", "Pd1": "8 Zn at 2.64 Å and 4 Pd at 2.82 Å [cuboctahedron]", "Pd2": "4 Zn at 2.64 Å, 4 Mo at 2.79 Å and 4 Pd at 2.82 Å [cuboctahedron]", "Pd3": "8 Zn at 2.64 Å and 4 Pd at 2.82 Å [cuboctahedron]", "Zn1": "8 Pd at 2.64 Å and 4 Zn at 2.82 Å [cuboctahedron]", "Zn2": "8 Pd at 2.64 Å and 4 Zn at 2.82 Å [cuboctahedron]"}, "shortest_distances_of_other_pairs_Å": {"Mo–Zn": 3.68}, "lowest_mixture_of_other_formulas": [{"formula": "PdZn", "space_group": "P4/mmm", "share_of_atoms": 0.5, "formation_energy_eV_per_atom": -0.596, "structure_is_from": "the Materials Project"}, {"formula": "Pd5Zn3", "space_group": "Pbam", "share_of_atoms": 0.4, "formation_energy_eV_per_atom": -0.512, "structure_is_by_analogy": true}, {"formula": "Mo", "share_of_atoms": 0.1}], "energy_above_that_mixture_meV_per_atom": 48}, "notes_on_the_results": {"notes": ["Only some starts reach its moments, and DFT often gives such a metal moments that the real one lacks, so this one's may not be real."]}, "run_times": {"relaxation_and_ground_state": ["The learned potential PET-MAD, first guess at the structure, which DFT may not use (10 atoms): 14 s on 4 vCPUs (AMD EPYC).", "r²SCAN single point, 13 runs: from 9 s (10 atoms, 242 k-points, light settings) to 37 s (20 atoms, 128 k-points, spin-polarised, light settings) on 4 vCPUs (AMD EPYC), summing to 3.7 min.", "r²SCAN single point, 4 runs (20 atoms, spin-polarised): from 16 s to 33 s (both of those: 162 k-points, light settings) on 16 vCPUs (AMD EPYC), summing to 96 s.", "r²SCAN relaxation, 4 runs (10 atoms, 507 k-points, spin-polarised): from 13 s (2 steps) to 24 s (5 steps) on 16 vCPUs (AMD EPYC), summing to 67 s.", "r²SCAN single point with band energies (20 atoms, 324 k-points, bands at 111 k-points, spin-polarised): 50 s on 16 vCPUs (AMD EPYC).", "Together these used 72 vCPU-minutes."]}}